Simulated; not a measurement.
{"formula": "NiWO4", "space_group": "P2/c", "property": "the electronic and static permittivities, Born charges and optical vibrations at Γ", "method": {"name": "the dielectric response, starting from the crystal as relaxed in r²SCAN0", "program": "our DFT code", "run_in": "PBEsol+U", "as_run": ["Perturbation theory here doesn't take r²SCAN0 with spin, so the crystal was relaxed again in PBEsol+U, with a U of 6.2 eV on Ni and 6.2 eV on W. Its cell is then 1.8% larger, and its gap on the k-mesh is 3.08 eV."], "in_general": "Perturbation theory gives the electronic permittivity and Born charges, without dispersion corrections. Where it can't take the ground state's functional, the crystal is relaxed in another. Harmonic vibrations give the ions' part. Against measurements, r²SCAN's electronic permittivity was typically 5% off (HSE06's 2%), at worst 31% high or 66% low, and the top frequency 3%. Across 120 crystals, r²SCAN's static permittivity was typically 4% off below 20, and 21% above. Our DFT code gives the electrons' response and force constants. A repeat uses VASP. Our own scripts take slopes where VASP gives only forces or Berry phases, impose symmetry and sum rules, find the modes, and apply Gonze and Lee's formulas.", "caveats": ["In our tests on other crystals, without a U, PBEsol's electronic permittivity was typically 10% above measurement, and more at narrow gaps."]}, "notes": ["Our DFT code calculated the response to a field and the vibrations at Γ by perturbation theory in PBEsol+U, for the relaxed crystal, in its magnetic order."], "structure": {"cell": {"a": 4.592, "b": 5.643, "c": 4.878, "beta": 89.91}, "sites": [["Ni", "2e", 0, 0.1599, 0.25], ["W", "2f", 0.5, 0.6809, 0.25], ["O", "4g", 0.2431, 0.1232, 0.5977], ["O", "4g", 0.2817, 0.3923, 0.0671]], "relaxed_in": "r²SCAN0", "starting_structure": "a measured one from the Crystallography Open Database"}, "values": {"electronic_permittivity": 5.44, "static_permittivity": 15.3, "refractive_index": 2.333, "birefringence": 0.145, "lowest_optical_vibration_at_Γ_in_cm⁻¹": 101, "highest_vibration_at_Γ_without_the_longitudinal_shift_in_cm⁻¹": 880, "highest_vibration_at_Γ_with_the_longitudinal_shift_in_cm⁻¹": 885}, "notes_on_the_results": {"notes": ["Perturbation theory here doesn't take r²SCAN0 with spin, so the crystal was relaxed again in PBEsol+U, with a U of 6.2 eV on Ni and 6.2 eV on W. Its cell is then 1.8% larger, and its gap on the k-mesh is 3.08 eV. In our tests on other crystals, without a U, PBEsol's electronic permittivity was typically 10% above measurement, and more at narrow gaps.", "Electronic permittivity ε∞, with the ions held: 5.21 along b, and from 5.22 to 5.89 in the plane of a and c, with a mean of 5.44. Well below the gap and above the vibrations, the mean gives a refractive index of 2.333, and the birefringence is 0.145.", "Born charges in e, as means over directions: Ni +2.64 (principal values +2.34, +2.51 and +3.08), W +6.54 (principal values +5.37, +6.27 and +7.97), O1 −2.21 (principal values −4.24, −1.46 and −0.93), O2 −2.38 (principal values −3.81, −2.36 and −0.97).", "Static permittivity, with the ions free and the cell held: 12.7 along b, and from 12.4 to 20.7 in the plane of a and c, with a mean of 15.3. Of the 9.83 that the ions add to the mean, 1.66 comes from the vibration at 261 cm⁻¹ (kinetic energy 57% O, 30% Ni and 13% W), 1.46 from that at 311 cm⁻¹ (68% O and 30% Ni) and 1.20 from that at 542 cm⁻¹ (89% O and 11% W). The lowest vibration that adds 0.1 or more is at 180 cm⁻¹ (50% Ni, 27% O and 23% W), and adds 0.25. The polar vibrations' mean frequency, weighted by what each adds and taken over inverse squares, is 303 cm⁻¹.", "Optical vibrations at Γ, without the longitudinal shift, run from 101 to 880 cm⁻¹, and number 33. The lowest one's kinetic energy is 88% W, and the highest one's 97% O. With the field that a long polar wave brings, the highest frequency in any direction is 885 cm⁻¹."]}, "run_times": {"this_calculation": ["Our DFT code, PBEsol+U single point (24 atoms, 36 k-points, spin-polarised): 43 s on 4 vCPUs (Intel Xeon).", "Our DFT code, PBEsol+U single point (24 atoms, 150 k-points, spin-polarised): 25 s on 16 vCPUs (AMD EPYC).", "Our DFT code, PBEsol+U relaxation (24 atoms, 36 k-points, spin-polarised, 7 steps): 37 s on 16 vCPUs (Intel Xeon).", "Our DFT code, PBEsol+U single point with band energies, 2 runs (24 atoms, 150 k-points, spin-polarised): 24 s (bands at 93 k-points) and 38 s (bands at 55 k-points) on 16 vCPUs (AMD EPYC).", "Our DFT code, PBEsol+U DFPT Γ-point phonons, permittivity and Born charges with their ground state (24 atoms, 36 k-points, 144-point k-mesh for the field's response in a reduced basis, spin-polarised): 15 min on 16 vCPUs (AMD EPYC).", "Together these used 4.7 vCPU-hours."]}}